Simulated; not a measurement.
{"formula": "Y4CoAu", "space_group": "P-1", "property": "a calculation that gave no result", "of": {"calculation": "a Mössbauer calculation", "settings": {"element": "Au"}}, "method": {"name": "a Mössbauer calculation, for the crystal as relaxed in r²SCAN", "program": "dft"}, "notes": ["The remaining notes are on the crystal's structure and ground state.", "r²SCAN puts the magnetic metals Cr, Fe and Co too low in energy beside many of their compounds, so one that has been made can seem unstable, most of all where that element is among its competing phases.", "r²SCAN can give a metal moments that are too large, or that the real one lacks, and can choose the wrong order."], "caution": "The crystal's structure or ground state is in some doubt; see the notes after the results.", "structure": {"cell": {"a": 6.274, "b": 7.37, "c": 7.765, "alpha": 109.77, "beta": 100.64, "gamma": 104.75}, "sites": [["Y", "2i", 0.017, 0.36, 0.2302], ["Y", "2i", 0.1851, 0.8546, 0.2735], ["Y", "2i", 0.3682, 0.1612, 0.9696], ["Y", "2i", 0.3823, 0.3821, 0.6547], ["Co", "2i", 0.2498, 0.5053, 1], ["Au", "2i", 0.3694, 0.783, 0.6244]], "relaxed_in": "r²SCAN", "starting_structure": "a calculated one from the Alexandria database"}, "ground_state": {"method": "r²SCAN", "program": "dft", "energy_above_hull_meV_per_atom": 68, "magnetic_order": "antiferromagnetic"}, "notes_on_the_results": {"notes": ["The electrons settled in another state when they were calculated again.", "The remaining notes are on the crystal's structure and ground state.", "The crystal's relaxation began in space group C2/c with 12 atoms in the primitive cell, and didn't keep that symmetry.", "Against the structure on which the magnetic orders were first compared, the lowest one's relaxation strains the crystal by up to 8.2% and shifts atoms by up to 0.20 Å."]}, "run_times": {"this_calculation": ["r²SCAN single point with electric field gradients, 3 runs (24 atoms, 320 k-points, spin-polarised, 800 eV cutoff): 81 min to 1.8 h each on 32 vCPUs, summing to 4.7 h."]}}